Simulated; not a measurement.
{"formula": "CsMgPO4", "space_group": "Pnma", "property": "lattice thermal conductivity", "of": {"temperature_K": 300}, "method": {"name": "harmonic phonons by finite displacements in r²SCAN", "program": "Our DFT code for the forces and phonopy 4.13 for the interpolation, with our own scripts for the force constants and sums", "known_error": "In our tests of r²SCAN, 11 of 136 crystals with a measured structure had an imaginary mode, and in 7 crystals whose lowest mode was at 20i to 73i cm⁻¹, VASP's lay within 9 cm⁻¹ of it."}, "notes": ["The remaining notes are on the crystal's structure and ground state.", "The gap in r²SCAN is typically 20 to 30% too narrow, by our tests."], "caution": "Some of these results are doubtful; see the notes after them.", "values": {"conductivity_W_per_m_K": null}, "structure": {"cell": {"a": 8.836, "b": 5.553, "c": 9.781}, "sites": [["Cs", "4c", 0.0005, 0.25, 0.2045], ["Mg", "4c", 0.1805, 0.25, 0.5816], ["P", "4c", 0.2923, 0.25, 0.918], ["O", "4c", 0.2366, 0.25, 0.7697], ["O", "4c", 0.4652, 0.25, 0.9213], ["O", "8d", 0.2306, 0.0247, 0.9915]], "relaxed_in": "r²SCAN", "starting_structure": "a measured one from the Crystallography Open Database"}, "ground_state": {"method": "r²SCAN", "program": "our DFT code", "energy_above_hull_meV_per_atom": 0, "magnetic_order": "none"}, "notes_on_the_results": {"notes": ["No conductivity was calculated, since the Boltzmann equation needs every phonon to be real.", "There are imaginary modes at 4 of the 8 wavevectors that were calculated. The lowest calculated mode is 45i cm⁻¹ at Γ. It has 91% of its kinetic energy on O. O moves furthest. So the crystal would distort at 0 K, unless zero-point motion prevents it. Heat can make such a structure stable, which harmonic phonons can't show."]}, "run_times": {"this_property": ["Our DFT code, r²SCAN single point (28 atoms, 32 k-points): 26 s on 4 vCPUs (AMD EPYC).", "Our DFT code, r²SCAN single point, 109 runs: from 10 s (28 atoms, 32 k-points) to 34 s (56 atoms, 16 k-points) on 16 vCPUs (AMD EPYC), summing to 35 min.", "Our DFT code, r²SCAN DFPT permittivity and Born charges with their ground state (28 atoms, 24 k-points, further k-points of its own for the field's response): 3.1 min on 4 vCPUs (AMD EPYC 7R43).", "phonopy, phonon spectrum and thermal properties from given force constants (28 atoms): 6 s on 4 vCPUs (AMD EPYC).", "phonopy, phonon density of states from given force constants (28 atoms): 3 s on 4 vCPUs (AMD EPYC).", "Together these used 9.5 vCPU-hours."]}}